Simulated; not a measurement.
{"formula": "Li2YNpF8", "space_group": "I-4", "property": "Bader charges", "method": {"name": "r²SCAN+U (U = 1 eV on Np), with Bader's analysis of the density", "program": "our DFT code", "known_error": "In our tests on over 100 crystals, our DFT code's and VASP's mean charges of an element differed by 0.01 e in the median, and by about 0.3 e at most, in perchlorates, where our DFT code's match a calculation with all the electrons."}, "notes": ["A Bader charge is not an oxidation state: in a salt it's usually smaller, and in an alloy it also counts how the atoms share the space.", "Our own script averages the atoms' charges, and gives any maximum of the density on a bond between two like atoms of a non-metal or metalloid to those atoms.", "The values leave out spin–orbit coupling.", "The remaining notes are on the crystal's structure and ground state.", "The ground state's moments on neptunium are the spins alone, without the orbital moments that spin–orbit coupling brings. The real moments on neptunium, and their order, may be quite different, or they may vanish.", "With spin–orbit coupling a gap in r²SCAN+U is usually too narrow, so it needn't be nearer the real one than the gap without.", "r²SCAN+U can choose the wrong magnetic order, or give one to a crystal that really has none."], "caution": "The crystal's structure or ground state is in some doubt; see the notes after the results.", "structure": {"cell": {"a": 5.23, "c": 11.136}, "sites": [["Li", "2a", 0, 0, 0], ["Li", "2c", 0, 0.5, 0.25], ["Y", "2b", 0, 0, 0.5], ["Np", "2d", 0, 0.5, 0.75], ["F", "8g", 0.1485, 0.2233, 0.3353], ["F", "8g", 0.1691, 0.7232, 0.9243]], "relaxed_in": "r²SCAN+U (U = 1 eV on Np)", "starting_structure": "a calculated one from the Alexandria database"}, "values": {"mean_charges_e": {"Li": 0.92, "Y": 2.41, "Np": 2.38, "F": -0.83}, "mean_basin_volumes_Å3": {"Li": 3.1, "Y": 11.7, "Np": 17.8, "F": 14.6}}, "ground_state": {"method": "r²SCAN+U", "program": "our DFT code", "energy_above_hull_meV_per_atom": 31, "magnetic_order": "ferromagnetic", "kind_of_order_is_decided_in_this_method": false}, "notes_on_the_results": {"notes": ["The remaining notes are on the crystal's structure and ground state.", "The magnetic order is undecided, since the lowest states are too close to rank with confidence.", "An order of the f orbitals strains the crystal by up to 0.8% and shifts atoms by up to 0.04 Å, which is averaged out in the structure that is given."]}, "run_times": {"this_property": ["Our DFT code, r²SCAN+U single point with Bader charges (12 atoms, 256 k-points, spin-polarised): 58 s on 16 vCPUs (Intel Xeon)."]}}